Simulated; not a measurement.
{"formula": "Rb2Cu2MnCl6", "space_group": "C2/m", "property": "magnetic ground state among collinear orders", "method": {"name": "r²SCAN+U+rVV10 (U = 1.7 eV on Mn)", "program": "dft", "known_error": "On oxides and halides with a U in our tests, it told rightly whether a magnet has a net moment or is an antiferromagnet in 158 of 184, missed measured ordered moments by 0.3 μB on average, and gave an order to 10 of 11 that really have none. Its competing phases and elements may have used any of our builds. Put on one zero, their energies agreed within 0.13 meV per atom in nine of ten, but about one magnetic run in fifty ended in another state."}, "notes": ["The moments are spins alone, and a site's is that within a sphere whose radius is about 0.4 of its atom's shortest bond.", "r²SCAN binds monovalent Cu in halides too weakly against divalent Cu and the metal, by 0.3 to 0.5 eV for each Cu atom in our tests against measurement. So it makes the real CuCl, CuBr and CuI unstable, and halides with less Cu too stable.", "In our tests on five chlorides and bromides, the gap in r²SCAN with a U was up to 1.5 eV too narrow."], "caution": "Some of these results are doubtful; see the notes after them.", "structure": {"cell": {"a": 12.502, "b": 7.17, "c": 7.198, "beta": 121.27}, "sites": [["Rb", "4i", 0.2349, 0, 0.7126], ["Cu", "4i", 0.4397, 0, 0.2884], ["Mn", "2a", 0, 0, 0], ["Cl", "4i", 0.2376, 0, 0.1797], ["Cl", "8j", 0.0334, 0.2398, 0.2807]], "relaxed_in": "r²SCAN+U+rVV10 (U = 1.7 eV on Mn)", "starting_structure": "a calculated one from the Alexandria database"}, "values": {"magnetic_order": "antiferromagnetic", "kind_of_order_is_decided_in_this_method": true, "net_moment_μB_per_formula_unit": 0.0, "site_moments_μB": {"Mn": [4.46, -4.46]}, "list_of_orders": [{"order": "the ground state's order (spins opposed in all of the Mn–Mn pairs at 7.17 Å and 2/3 at 7.20 Å)", "energy_meV_per_magnetic_atom": -4.2}, {"order": "spins opposed in all of the Mn–Mn pairs at 7.17 Å and 1/3 at 7.20 Å", "energy_meV_per_magnetic_atom": -3.1}, {"order": "spins opposed in none of the Mn–Mn pairs at 7.17 Å and 1/3 at 7.20 Å", "energy_meV_per_magnetic_atom": -2.6}, {"order": "spins opposed in none of the Mn–Mn pairs at 7.17 Å and all at 7.20 Å", "energy_meV_per_magnetic_atom": -2.4}, {"order": "parallel spins", "energy_meV_per_magnetic_atom": 0}]}, "ground_state": {"method": "r²SCAN+U+rVV10", "program": "dft", "energy_above_hull_meV_per_atom": 42}, "notes_on_the_results": {"notes": ["By their coarse meshes of k-points, the list's energies can be several meV off.", "Spins are opposed in all of the Mn–Mn pairs at 7.17 Å and in 2/3 at 7.20 Å. The spins form alternating (1 1 −1) layers, 5.1 Å apart. With its spins parallel, the net moment is 5.00 μB per formula unit, which counts the spin outside the spheres too.", "This is the lowest state found from six collinear starts. The list's distances and energies, per Mn, are from rougher runs with fewer k-points, on the structure relaxed from parallel spins. With the full k-points, and relaxed only where that promised a gain, this state lies 4.2 meV per Mn below parallel spins. Relaxing this order promised next to no gain, so its structure is the one to which the parallel start relaxed. The list leaves out further states, from −2.4 up."]}}